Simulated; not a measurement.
{"formula": "La4FeIn", "space_group": "Immm", "property": "orbital make-up of the electronic states", "method": {"name": "r²SCAN, with Löwdin's projections of the states", "program": "our DFT code", "known_error": "In our tests on 61 crystals, our DFT code and VASP agreed within 0.05 eV on a centre and 1 point on a share nine times in ten, but another choice of orbitals often changes a share by 10 to 60% of itself, and typically moves a centre by 0.1 eV, or by 0.3 for an early metal's d and 0.7 for a metal's p."}, "notes": ["Our DFT code projects the states on free atoms' orbitals, made orthogonal by Löwdin's method, and our own script averages over energy, so counts and shares are approximate.", "A shell's centre is the mean energy of the middle 80% of its filled states, over all its element's atoms, and its marks are the means around their 10% and 90% points. Its count includes its share of the bonds, so a formally empty shell has one too.", "Energies are from the Fermi level, and states are counted down to −12 eV, or −17 for La 5d, In 5s and In 5p. A shell may have gaps between its marks, so its centre is a mean and needn't be a level. Weight in a distant band can pull a mark far out, and the centre too.", "Densities of states are of both spins, and are converged to about 5%, except beside narrow peaks and in dips. Those at the Fermi level are averaged over about 0.1 eV, so beside a steep edge they take in its tail.", "The rest of the states lies in shells that aren't named, such as most elements' outer s, or in no orbital, as between the atoms. Most metals' empty p shells aren't projected on, so their neighbours' counts and shares take in part of that weight.", "The d shell of La is wide enough to take in part of the neighbours' states, so its weight in the filled states and at the Fermi level can be too high.", "The f shell of La is empty in the free atom, so its count is mixed in from other states, and its weight in the filled states and at the Fermi level depends much on the projection.", "These states are calculated without spin–orbit coupling, which would split In 5p.", "The remaining notes are on the crystal's structure and ground state.", "r²SCAN puts the magnetic metals Cr, Fe and Co too low in energy beside many of their compounds, so one that has been made can seem unstable, most of all where that element is among its competing phases.", "r²SCAN can give a metal moments that are too large, or that the real one lacks, and can choose the wrong order."], "structure": {"cell": {"a": 6.14, "b": 7.405, "c": 16.025}, "sites": [["La", "4g", 0, 0.2811, 0], ["La", "4i", 0, 0, 0.188], ["La", "8l", 0, 0.237, 0.3802], ["Fe", "4e", 0.3093, 0, 0], ["In", "4j", 0.5, 0, 0.3047]], "relaxed_in": "r²SCAN", "starting_structure": "a guess, made by putting other elements into a known structure and scaling its cell"}, "values": {"filled_shells": {"La 5d": {"electrons_per_atom": 2.3, "centre_eV": -1.36, "lower_mark_eV": -3.5, "upper_mark_eV": -0.3}, "La 4f": {"electrons_per_atom": 0.1, "centre_eV": -1.02, "lower_mark_eV": -2.7, "upper_mark_eV": -0.2}, "Fe 3d": {"electrons_per_atom": 6.7, "centre_eV": -2.31, "lower_mark_eV": -3.5, "upper_mark_eV": -0.8}, "In 5s": {"electrons_per_atom": 1.2, "centre_eV": -5.24, "lower_mark_eV": -5.5, "upper_mark_eV": -4.1}, "In 5p": {"electrons_per_atom": 2.2, "centre_eV": -1.23, "lower_mark_eV": -2.2, "upper_mark_eV": -0.4}}, "states_at_the_fermi_level_per_eV_per_atom": 0.82, "mean_states_per_eV_per_atom_in_ranges_from_the_fermi_level": {"−1.5 to 0 eV": 1.16, "−0.3 to 0 eV": 0.73, "0 to 0.3 eV": 1.06, "0 to 1.5 eV": 1.46}, "shares_at_the_fermi_level_percent": {"La 5d": 65, "Fe 3d": 9, "La 4f": 8, "In 5p": 7, "the rest": 11}, "states_at_the_fermi_level_per_eV_per_atom_of_its_element": {"La 5d": 0.8, "La 4f": 0.093, "Fe 3d": 0.45, "In 5s": 0.023, "In 5p": 0.35}}, "ground_state": {"method": "r²SCAN", "program": "our DFT code", "energy_above_hull_meV_per_atom": 79, "magnetic_order": "antiferromagnetic"}, "notes_on_the_results": {"notes": ["Within 1.5 eV of the Fermi level the density of states, per eV and atom and averaged over about 0.1 eV, is highest (2.08) at the upper end of that range. Within 1.5 eV of the Fermi level it is lowest (0.70) at −0.15 eV.", "The remaining notes are on the crystal's structure and ground state.", "The crystal's relaxation began in space group C2/c with 12 atoms in the primitive cell, and ended within 0.03 Å of the higher symmetry of space group Immm."]}, "run_times": {"this_property": ["Our DFT code, r²SCAN single point with density of states (24 atoms, 90 k-points, 396-point k-mesh for the density of states, spin-polarised): 20 min on 16 vCPUs (Intel Xeon)."]}}